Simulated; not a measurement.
{"formula": "Y2NiRh3Ga4", "space_group": "P-4m2", "property": "orbital make-up of the electronic states", "method": {"name": "r²SCAN, with Löwdin's projections of the states", "program": "our DFT code", "known_error": "In our tests on 61 crystals, our DFT code and VASP agreed within 0.05 eV on a centre and 1 point on a share nine times in ten, but another choice of orbitals often changes a share by 10 to 60% of itself, and typically moves a centre by 0.1 eV, or by 0.3 for an early metal's d and 0.7 for a metal's p."}, "notes": ["Our DFT code projects the states on free atoms' orbitals, made orthogonal by Löwdin's method, and our own script averages over energy, so counts and shares are approximate.", "A shell's centre is the mean energy of the middle 80% of its filled states, over all its element's atoms, and its marks are the means around their 10% and 90% points. Its count includes its share of the bonds, so a formally empty shell has one too.", "Energies are from the Fermi level, and states are counted down to −12 eV, or −17 for Y 4d, Ga 4s and Ga 4p. A shell may have gaps between its marks, so its centre is a mean and needn't be a level. Weight in a distant band can pull a mark far out, and the centre too.", "Densities of states are of both spins, and are converged to about 5%, except beside narrow peaks and in dips. Those at the Fermi level are averaged over about 0.1 eV, so beside a steep edge they take in its tail.", "The rest of the states lies in shells that aren't named, such as most elements' outer s, or in no orbital, as between the atoms. Most metals' empty p shells aren't projected on, so their neighbours' counts and shares take in part of that weight.", "The d shell of Y is wide enough to take in part of the neighbours' states, so its weight in the filled states and at the Fermi level can be too high."], "structure": {"cell": {"a": 4.092, "c": 10.331}, "sites": [["Y", "2g", 0, 0.5, 0.2432], ["Ni", "1a", 0, 0, 0], ["Rh", "1b", 0.5, 0.5, 0], ["Rh", "2g", 0, 0.5, 0.6373], ["Ga", "1c", 0.5, 0.5, 0.5], ["Ga", "1d", 0, 0, 0.5], ["Ga", "2g", 0, 0.5, 0.8748]], "relaxed_in": "r²SCAN", "starting_structure": "a calculated one from the Alexandria database"}, "values": {"filled_shells": {"Y 4d": {"electrons_per_atom": 1.8, "centre_eV": -2.73, "lower_mark_eV": -6.8, "upper_mark_eV": -0.4}, "Ni 3d": {"electrons_per_atom": 8.9, "centre_eV": -1.93, "lower_mark_eV": -3.2, "upper_mark_eV": -1.3}, "Rh 4d": {"electrons_per_atom": 8.4, "centre_eV": -2.71, "lower_mark_eV": -4.5, "upper_mark_eV": -1.3}, "Ga 4s": {"electrons_per_atom": 1.1, "centre_eV": -7.11, "lower_mark_eV": -9.0, "upper_mark_eV": -3.1}, "Ga 4p": {"electrons_per_atom": 2.2, "centre_eV": -3.21, "lower_mark_eV": -6.3, "upper_mark_eV": -0.6}}, "states_at_the_fermi_level_per_eV_per_atom": 0.46, "mean_states_per_eV_per_atom_in_ranges_from_the_fermi_level": {"−1.5 to 0 eV": 0.55, "−0.3 to 0 eV": 0.46, "0 to 0.3 eV": 0.53, "0 to 1.5 eV": 0.56}, "shares_at_the_fermi_level_percent": {"Ga 4p": 31, "Rh 4d": 27, "Y 4d": 25, "Ni 3d": 6, "Ga 4s": 4, "the rest": 6}, "states_at_the_fermi_level_per_eV_per_atom_of_its_element": {"Y 4d": 0.58, "Ni 3d": 0.29, "Rh 4d": 0.41, "Ga 4s": 0.048, "Ga 4p": 0.36}}, "ground_state": {"method": "r²SCAN", "program": "our DFT code", "energy_above_hull_meV_per_atom": 39, "magnetic_order": "none"}, "notes_on_the_results": {"notes": ["Within 1.5 eV of the Fermi level the density of states, per eV and atom and averaged over about 0.1 eV, is highest (1.41) at the lower end of that range. Within 1.5 eV of the Fermi level it is lowest (0.37) at +1.30 eV."]}, "run_times": {"this_property": ["Our DFT code, r²SCAN single point with density of states (10 atoms, 324 k-points, 1,792-point k-mesh for the density of states): 38 s on 16 vCPUs (AMD EPYC)."]}}